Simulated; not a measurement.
{"formula": "HgBeS2", "space_group": "Pna2_1", "property": "lattice thermal conductivity", "of": {"temperature_K": 300}, "method": {"name": "the phonons' Boltzmann equation with three-phonon, four-phonon and isotope scattering, and wave-like tunnelling between branches, on forces from r²SCAN", "program": "The DFT code, phono3py 4.13 and FourPhonon 1.3, with our own scripts for the force constants", "known_error": "In our test of r²SCAN near 300 K on 44 crystals that are bonded in three dimensions, it lay typically 13% above single crystals' measured values and 50% above polycrystals', and one in ten was off by a factor of 2."}, "notes": ["Hg and Be are ordered here on sites with like surroundings, over which a real sample may mix them at random. The conductivity is the ordered model's. Scattering by disorder is left out, so the disordered alloy's may be several times lower, above all where it mixes unlike masses.", "The conductivity is a mean over directions, for the perfect lattice as it is at 0 K, whether or not that survives to this temperature.", "The force constants were fitted to the forces in 86 randomly displaced supercells, with Born charges found by perturbation theory with r²SCAN.", "The strongest bonds set the cubic forces' share, which says little of a loosely held atom.", "The carriers' medians are weighted by the heat that each mode carries, and that of the free path needn't be the product of the other two. These medians follow whichever modes still carry the heat, so more scattering can raise them.", "Branches are counted from the lowest at each wavevector.", "The phonons' mesh has 441 wavevectors, and a listed mode's share of the heat is that of all its equivalent wavevectors together. The modes nearest Γ also stand for the longer waves that the mesh misses, so their shares, and those of the lowest frequencies, depend on the mesh. The four-phonon rates are sampled at random, so the lifetime and share of a mode that is scattered mostly that way can be far off.", "Tunnelling between branches is in the conductivity, and is left out of the shares of the heat and of the medians.", "Wavevectors q are in the reciprocal axes of the conventional cell.", "The values leave out spin–orbit coupling.", "The remaining notes are on the crystal's structure and ground state.", "The gap in r²SCAN is typically 20 to 30% too narrow, by our tests."], "values": {"conductivity_W_per_m_K": 1.8, "conductivity_by_axis_W_per_m_K": {"a": 1.7, "b": 1.9, "c": 1.9}, "isotopically_pure_conductivity_W_per_m_K": 1.8, "conductivity_in_100_nm_grains_W_per_m_K": 1.3, "conductivity_by_axis_within_one_100_nm_grain_W_per_m_K": {"a": 1.2, "b": 1.3, "c": 1.3}, "frequency_below_which_heat_is_carried_in_100_nm_grains_cm-1": {"50%": 58, "90%": 232}, "percent_of_heat_by_the_lowest_three_branches_in_100_nm_grains": 36, "lattice_thermal_diffusivity_mm2_per_s": 1.0, "isochoric_heat_capacity_MJ_per_m3_K": 1.82, "heat_carriers": {"median_free_path_nm": 32, "median_speed_km_per_s": 1.9, "median_lifetime_ps": 20, "percent_of_heat_capacity_that_carries_half_the_heat": 0.48}, "frequency_below_which_heat_is_carried_cm-1": {"50%": 30, "90%": 189}, "percent_of_heat_by_frequency_cm-1": {"0 to 50": 61, "50 to 100": 11, "100 to 150": 6, "150 to 200": 14, "200 to 250": 3, "250 to 300": 3, "over 300": 3}, "percent_of_heat_by_branch": {"1": 22, "2": 20, "3": 13, "4": 1, "5": 4, "6": 1, "7 to 48": 40}, "modes_that_carry_the_most_heat": [{"branch": 3, "at": "q = (0, 1/7, 0)", "equivalent_wavevectors": 2, "frequency_cm-1": 28, "speed_km_per_s": 4.1, "lifetime_ps": 50, "percent_of_heat": 5.4}, {"branch": 2, "at": "q = (0, 1/7, 0)", "equivalent_wavevectors": 2, "frequency_cm-1": 14, "speed_km_per_s": 2.2, "lifetime_ps": 120, "percent_of_heat": 3.6}, {"branch": 1, "at": "q = (0, 1/7, 1/9)", "equivalent_wavevectors": 4, "frequency_cm-1": 18, "speed_km_per_s": 1.9, "lifetime_ps": 79, "percent_of_heat": 3.3}, {"branch": 3, "at": "q = (0, 0, 1/9)", "equivalent_wavevectors": 2, "frequency_cm-1": 30, "speed_km_per_s": 4.2, "lifetime_ps": 29, "percent_of_heat": 3.2}, {"branch": 2, "at": "q = (1/7, 0, 0)", "equivalent_wavevectors": 2, "frequency_cm-1": 17, "speed_km_per_s": 2.0, "lifetime_ps": 92, "percent_of_heat": 3.0}, {"branch": 2, "at": "q = (0, 0, 1/9)", "equivalent_wavevectors": 2, "frequency_cm-1": 12, "speed_km_per_s": 2.0, "lifetime_ps": 120, "percent_of_heat": 3.0}, {"branch": 1, "at": "q = (1/7, 0, 0)", "equivalent_wavevectors": 2, "frequency_cm-1": 16, "speed_km_per_s": 2.0, "lifetime_ps": 84, "percent_of_heat": 2.7}, {"branch": 1, "at": "q = (0, 1/7, 0)", "equivalent_wavevectors": 2, "frequency_cm-1": 14, "speed_km_per_s": 2.1, "lifetime_ps": 92, "percent_of_heat": 2.7}], "heat_capacity_weighted_anharmonic_linewidth_percent_of_frequency": 2.7, "cubic_forces_at_classical_thermal_displacements_percent_of_harmonic": 20, "four_phonon_percent_of_heat_carrying_phonons_scattering": 20, "tunnelling_percent_of_conductivity": 11}, "structure": {"cell": {"a": 6.446, "b": 7.65, "c": 6.249}, "sites": [["Hg", "4a", 0.0867, 0.1249, 0], ["Be", "4a", 0.0701, 0.6254, 0.0065], ["S", "4a", 0.0507, 0.5936, 0.6683], ["S", "4a", 0.1122, 0.1553, 0.5956]], "relaxed_in": "r²SCAN", "starting_structure": "a calculated one from the Alexandria database"}, "ground_state": {"method": "r²SCAN", "program": "dft", "energy_above_hull_meV_per_atom": 44, "magnetic_order": "none"}, "notes_on_the_results": {"notes": ["The conductivity would be 28% higher without four-phonon scattering, and unchanged in the relaxation-time approximation.", "Our own correction for the longest sound waves, which phono3py's mesh samples poorly, gives 16% of the conductivity.", "The grains' walls are taken to scatter every phonon. The conductivity in grains includes 0.21 W/(m K) of tunnelling, which was calculated again with the walls' scattering added to the modes' widths. The values by axis within one grain include tunnelling.", "Tunnelling isn't calculated again for the mean values without four-phonon scattering and with one isotope of each element, but is held at 0.21 W/(m K).", "By the fitted force constants, the lowest optical mode at Γ is 36 cm⁻¹, moving the atoms mostly along a, with 95% of its kinetic energy on Hg; and the lowest mode of the waves that double the cell, at q = (0, 0, 1/2), is 33 cm⁻¹, moving the atoms mostly along a, with 92% of its kinetic energy on Hg. Under 40 cm⁻¹ the fit can be off by tens of cm⁻¹, and can hide a weak instability. A mode can be low because its atoms are heavy, so these shares needn't show which atom is held most loosely.", "A separate calculation of its harmonic spectrum, by frozen waves, found no imaginary mode at its own wavevectors."]}, "run_times": {"this_property": ["Drawing of randomly displaced supercells: 2 s on 4 vCPUs (AMD EPYC).", "r²SCAN single point, 90 runs: from 8 s (64 atoms, 4 k-points) to 27 s (80 atoms, 12 k-points) on 16 vCPUs (AMD EPYC), summing to 23 min.", "r²SCAN DFPT permittivity and Born charges with their ground state (16 atoms, 54 k-points, further k-points of its own for the field's response): 35 s on 16 vCPUs (AMD EPYC).", "phono3py and FourPhonon, phonon Boltzmann transport with three-phonon scattering and randomly sampled four-phonon processes, after a fit of force constants to given forces (16 atoms, 441 three-phonon q-points): 2.9 min on 16 vCPUs (AMD EPYC).", "Together these used 7.0 vCPU-hours."]}}